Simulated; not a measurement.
{"material": "amorphous SiO₂/largely crystalline HfO₂ with an oxide layer of 75% Lu and 25% P", "family": "dipole layers between amorphous silica and largely crystalline hafnia", "design": {"dopant": "Lu", "codopant": "P", "share": 25}, "added_cations_1e14_per_cm2": {"Lu": 5.44, "P": 1.81}, "method": "Learned potentials made this structure. NEP89 quenched the two films, and PET-MAD relaxed them, and then, with every mass set to 25 u, melted the middle of the stack at 5000 K, held it at 3200 K for 4.5 ps, cooled it to 1400 K in 9 ps and then to 100 K, and relaxed it. r²SCAN at 500 eV (PAW, Γ point, dipole correction) then relaxed it for up to 12 steps, towards 0.12 eV/Å. Atoms tagged 0 stayed where the potentials put them, and those tagged 2 moved as one body. The undoped stacks' and crystalline oxides' values were calculated beforehand in the DFT code, with the same PAW files. A threshold shift is the vacuum step of a blank, which is the same stack with a layer of HfO₂, less this stack's. In trials with P alone, no chain of bonds joined the silica to the hafnia in 3 of 16 cells. The shift of such a cell is that of two separate faces with the oxide between them, and not of a bonded gate stack.", "check_against_measurements": "This method missed its check: for six elements, differences between mean shifts were 0.32 V off, where 0.25 was allowed and predicting no change gives 0.44. That supports a large change's direction, and not its size. The other quantities are unchecked. No measured shift was compared for Lu. No measured shift was compared for P.", "limits": "There is no silicon channel, gate metal or fixed charge, and the layer was put at the interface by hand. The potentials have no explicit long-range electrostatics. PET-MAD's energies favour large dipoles more than r²SCAN's do, so it probably exaggerates differences between layers. The slab's free faces can set its gap. The melt's height is fixed by an assumed volume for each oxide, which the added thickness mostly repeats.", "note": "This is one small glass. Its step scatters from glass to glass by 0.6 to 1.2 V, depending on the layer, so only the mean of many is a prediction. A state's shares are as the DFT code divides it among the atoms, and another division would give other shares.", "zero_of_the_shifts": "The blank only adds HfO₂ to HfO₂, which should shift nothing, yet its vacuum step lies 0.26 ± 0.05 V from that of the stack with no layer, for an unknown cause. So the zero of these shifts is unsure by about that much, and those from the blank were mostly more negative than the measured ones.", "threshold_shift_of_all_cells_V": {"mean": -0.301, "standard_error": 0.088, "cells": 125, "mean_from_the_stack_with_no_layer": -0.046}, "r2SCAN": {"vacuum_step_hafnia_less_silica_eV": -1.533, "slab_gap_eV": 3.931, "highest_filled_state_shares": {"Si": 0.01, "O": 0.93, "Hf": 0.04, "Lu": 0.03, "P": 0.0}, "lowest_empty_state_shares": {"Si": 0.0, "O": 0.39, "Hf": 0.61, "Lu": 0.0, "P": 0.0}, "threshold_shift_V": -0.771, "largest_force_left_eV_per_angstrom": 0.165, "dopants": {"Lu": {"effective_coordination_number": 5.18, "oxygen_bond_angstrom": 2.202, "share_of_its_oxygens_on_Si": 0.4, "share_of_its_oxygens_on_Hf": 0.52}, "P": {"effective_coordination_number": 3.93, "oxygen_bond_angstrom": 1.535, "share_of_its_oxygens_on_Si": 0.5, "share_of_its_oxygens_on_Hf": 0.12}}, "Si_O_Si_bridges": 37, "oxygens_on_one_Si": 23, "O_O_bonds": 0}, "structure_from_the_learned_potentials": {"cell_angstrom": [10.5, 10.5, 30.0], "elements": "Si O Si Si Si O O Si O O Si O O O O O Si O Si O O O O Si O Si Si O O O O Si O O O Si Si Si O O O Si Si Si Si O Si O O O O O O Si O O Si O O O O O O O O O Si O O Si O O Hf Hf O O O O Hf O Hf O O O O O O O Hf O O O O Hf Hf O O O Hf Hf O O Hf Hf O O O Hf O O O O O O O Hf Hf O Hf O O O O O O O O Hf O Hf O Hf Hf O O Hf O Hf O Hf O Hf Hf O Lu O O O Lu O O O O O O Lu Lu O O O Lu P O Lu O P", "tags": "0001010000011000011101010110001101000011101101101010110000110100111010112122212111221112112122221221222122112211222122111122111212112112212211111111111111111111111111", "positions_angstrom": [[4.517, 4.554, 6.486], [3.075, 4.313, 7.18], [4.161, 9.939, 6.503], [6.005, 0.572, 11.104], [8.043, 7.101, 6.569], [4.54, 0.771, 10.453], [4.951, 3.144, 5.83], [3.866, 0.668, 8.984], [1.1, 3.578, 8.846], [8.564, 9.489, 8.935], [5.426, 1.963, 6.847], [9.301, 10.014, 11.361], [6.718, 3.079, 16.861], [9.339, 2.092, 8.574], [1.422, 2.11, 6.739], [8.844, 5.83, 5.972], [1.598, 0.598, 7.32], [5.149, 7.531, 11.957], [4.103, 8.587, 15.618], [7.322, 1.153, 10.294], [9.036, 8.365, 6.631], [2.098, 2.374, 10.987], [6.899, 2.22, 7.412], [7.755, 4.02, 16.003], [2.257, 0.732, 8.798], [5.448, 6.005, 11.55], [8.073, 10.149, 10.335], [7.51, 6.721, 8.067], [4.508, 1.939, 8.201], [8.569, 0.456, 6.678], [2.682, 7.18, 12.793], [9.416, 7.224, 14.557], [5.689, 4.797, 7.593], [4.195, 5.139, 12.097], [2.621, 10.382, 6.284], [6.006, 6.187, 8.365], [9.541, 4.578, 6.688], [8.461, 1.982, 7.193], [8.888, 5.956, 13.618], [5.754, 5.959, 9.953], [6.682, 9.56, 11.065], [9.264, 9.726, 7.467], [2.717, 5.564, 12.759], [3.965, 9.534, 19.509], [1.624, 3.633, 7.293], [0.517, 0.138, 13.221], [9.636, 9.89, 12.956], [5.227, 0.574, 6.032], [4.442, 8.869, 14.02], [0.638, 4.596, 6.429], [0.91, 2.886, 13.125], [5.017, 7.252, 7.645], [9.591, 8.349, 13.396], [3.84, 8.293, 12.59], [9.304, 4.631, 8.322], [4.519, 5.859, 5.495], [5.155, 7.275, 6.018], [0.322, 10.137, 7.512], [8.375, 3.545, 13.001], [3.238, 9.478, 11.742], [6.736, 7.377, 5.634], [1.483, 4.725, 19.874], [4.384, 8.617, 5.597], [4.37, 9.854, 8.143], [1.62, 4.98, 11.716], [10.101, 3.487, 10.808], [1.076, 3.445, 11.605], [8.979, 3.137, 6.171], [0.208, 6.859, 15.382], [10.008, 3.449, 9.207], [2.449, 5.055, 14.263], [6.455, 5.848, 19.095], [3.653, 2.894, 22.985], [1.99, 6.642, 20.138], [8.896, 1.483, 22.499], [3.655, 1.521, 24.459], [1.906, 4.012, 22.682], [3.928, 0.044, 20.851], [0.154, 2.897, 22.98], [9.923, 0.04, 19.582], [5.507, 1.388, 20.41], [3.574, 1.23, 13.784], [5.402, 1.483, 22.499], [3.651, 6.781, 24.43], [0.222, 10.119, 16.87], [0.172, 7.604, 20.745], [3.783, 1.953, 16.837], [1.908, 9.268, 22.671], [7.265, 3.97, 18.862], [5.024, 3.107, 14.209], [7.154, 4.342, 24.503], [3.509, 2.548, 20.73], [3.65, 4.339, 24.505], [0.157, 8.151, 22.951], [5.402, 5.49, 24.068], [8.902, 4.008, 22.688], [4.94, 0.279, 18.691], [3.659, 9.577, 24.489], [8.906, 0.227, 24.076], [2.0, 0.59, 17.026], [5.401, 4.009, 22.693], [0.156, 4.342, 24.497], [7.156, 8.148, 22.955], [9.159, 9.821, 17.934], [0.153, 6.781, 24.423], [5.399, 6.736, 22.477], [7.158, 2.9, 20.824], [1.777, 6.11, 16.454], [5.411, 9.266, 22.674], [1.906, 6.741, 22.472], [1.785, 7.013, 18.259], [5.002, 8.349, 18.93], [7.151, 1.523, 24.46], [0.158, 9.579, 24.489], [0.156, 1.522, 24.45], [8.809, 1.447, 20.429], [3.658, 8.149, 22.952], [7.151, 6.782, 24.431], [5.611, 1.379, 17.151], [3.485, 8.093, 20.749], [9.039, 3.203, 15.67], [7.177, 0.343, 20.199], [8.898, 6.738, 22.473], [7.16, 9.578, 24.494], [9.032, 5.017, 19.681], [3.871, 5.578, 20.003], [2.455, 10.084, 18.986], [1.905, 5.49, 24.061], [3.334, 9.867, 16.234], [7.151, 2.895, 22.986], [8.82, 2.594, 18.726], [8.876, 6.913, 20.263], [8.903, 5.489, 24.063], [3.298, 7.256, 15.84], [7.156, 7.754, 20.888], [5.409, 0.227, 24.078], [1.909, 1.485, 22.497], [0.096, 3.758, 18.844], [8.906, 9.266, 22.671], [1.909, 0.227, 24.075], [8.198, 7.805, 15.522], [2.031, 1.199, 20.4], [5.283, 6.937, 20.335], [7.51, 0.022, 16.945], [3.39, 3.828, 18.807], [8.598, 7.943, 18.47], [1.681, 2.179, 18.631], [8.58, 0.227, 13.887], [2.243, 0.734, 12.209], [0.222, 2.381, 20.831], [3.123, 4.59, 16.872], [1.316, 1.862, 15.667], [7.885, 5.182, 17.139], [5.74, 0.872, 15.054], [6.822, 5.462, 12.308], [6.958, 7.15, 17.3], [10.05, 1.987, 14.371], [7.04, 4.81, 14.732], [0.49, 4.642, 17.234], [5.847, 1.196, 12.62], [7.099, 9.641, 15.023], [5.037, 1.648, 13.886], [5.482, 2.818, 18.894], [2.931, 3.236, 15.195], [5.649, 8.462, 16.183], [7.811, 4.862, 13.352]]}, "structure_after_r2SCAN": {"cell_angstrom": [10.5, 10.5, 30.0], "elements": "Si O Si Si Si O O Si O O Si O O O O O Si O Si O O O O Si O Si Si O O O O Si O O O Si Si Si O O O Si Si Si Si O Si O O O O O O Si O O Si O O O O O O O O O Si O O Si O O Hf Hf O O O O Hf O Hf O O O O O O O Hf O O O O Hf Hf O O O Hf Hf O O Hf Hf O O O Hf O O O O O O O Hf Hf O Hf O O O O O O O O Hf O Hf O Hf Hf O O Hf O Hf O Hf O Hf Hf O Lu O O O Lu O O O O O O Lu Lu O O O Lu P O Lu O P", "tags": "0001010000011000011101010110001101000011101101101010110000110100111010112122212111221112112122221221222122112211222122111122111212112112212211111111111111111111111111", "positions_angstrom": [[4.517, 4.554, 6.486], [3.075, 4.313, 7.18], [4.161, 9.939, 6.503], [5.844, 0.306, 11.128], [8.043, 7.101, 6.569], [4.428, 0.748, 10.481], [4.951, 3.144, 5.83], [3.866, 0.668, 8.984], [1.1, 3.578, 8.846], [8.564, 9.489, 8.935], [5.426, 1.963, 6.847], [9.054, 9.554, 11.386], [6.215, 2.55, 16.798], [9.339, 2.092, 8.574], [1.422, 2.11, 6.739], [8.844, 5.83, 5.972], [1.598, 0.598, 7.32], [5.334, 7.156, 12.274], [3.844, 8.252, 15.735], [7.231, 0.949, 10.481], [9.036, 8.365, 6.631], [1.783, 2.034, 11.167], [6.899, 2.22, 7.412], [7.372, 3.353, 15.969], [2.257, 0.732, 8.798], [5.49, 5.721, 11.527], [7.91, 9.925, 10.338], [7.51, 6.721, 8.067], [4.508, 1.939, 8.201], [8.569, 0.456, 6.678], [2.715, 6.925, 12.611], [9.179, 6.744, 14.433], [5.689, 4.797, 7.593], [4.157, 4.884, 11.835], [2.621, 10.382, 6.284], [6.006, 6.187, 8.365], [9.541, 4.578, 6.688], [8.461, 1.982, 7.193], [8.726, 5.423, 13.535], [5.804, 5.962, 9.954], [6.439, 9.29, 10.84], [9.264, 9.726, 7.467], [2.743, 5.299, 12.604], [3.405, 9.116, 19.515], [1.624, 3.633, 7.293], [0.324, -0.24, 13.097], [9.465, 9.404, 12.948], [5.227, 0.574, 6.032], [4.283, 8.546, 14.144], [0.638, 4.596, 6.429], [0.654, 2.873, 13.297], [5.017, 7.252, 7.645], [9.552, 7.838, 13.294], [3.94, 7.972, 12.636], [9.304, 4.631, 8.322], [4.519, 5.859, 5.495], [5.155, 7.275, 6.018], [0.322, 10.137, 7.512], [8.264, 2.985, 12.979], [3.542, 9.192, 11.707], [6.736, 7.377, 5.634], [0.988, 4.256, 19.841], [4.384, 8.617, 5.597], [4.37, 9.854, 8.143], [1.578, 4.72, 11.647], [10.002, 3.424, 10.812], [0.892, 3.249, 11.727], [8.979, 3.137, 6.171], [-0.103, 6.384, 15.355], [10.008, 3.449, 9.207], [2.594, 4.788, 14.096], [5.983, 5.422, 18.935], [3.123, 2.427, 22.943], [1.497, 6.154, 20.187], [8.366, 1.016, 22.458], [3.125, 1.055, 24.418], [1.375, 3.545, 22.641], [3.368, -0.394, 20.863], [-0.376, 2.43, 22.938], [9.384, -0.432, 19.496], [4.972, 0.971, 20.39], [3.28, 0.777, 13.698], [4.871, 1.016, 22.457], [3.12, 6.314, 24.388], [-0.026, 9.62, 16.788], [-0.339, 7.155, 20.739], [3.289, 1.722, 16.828], [1.378, 8.802, 22.629], [6.75, 3.493, 18.823], [4.671, 2.691, 14.148], [6.623, 3.875, 24.462], [2.973, 2.118, 20.681], [3.12, 3.872, 24.463], [-0.374, 7.685, 22.909], [4.871, 5.023, 24.027], [8.372, 3.542, 22.646], [4.406, -0.126, 18.728], [3.129, 9.111, 24.447], [8.376, -0.24, 24.035], [1.621, 0.241, 16.978], [4.871, 3.543, 22.651], [-0.375, 3.875, 24.456], [6.626, 7.681, 22.914], [8.877, 9.26, 17.807], [-0.378, 6.315, 24.381], [4.869, 6.27, 22.435], [6.636, 2.469, 20.778], [1.374, 5.814, 16.582], [4.88, 8.799, 22.632], [1.375, 6.274, 22.431], [1.245, 6.685, 18.349], [4.403, 7.952, 18.906], [6.62, 1.057, 24.419], [-0.373, 9.112, 24.447], [-0.375, 1.056, 24.408], [8.275, 0.963, 20.367], [3.127, 7.682, 22.911], [6.62, 6.315, 24.39], [4.988, 0.89, 17.104], [2.964, 7.63, 20.751], [8.604, 2.434, 15.704], [6.618, -0.107, 20.312], [8.367, 6.271, 22.432], [6.63, 9.112, 24.453], [8.526, 4.57, 19.665], [3.382, 5.145, 19.908], [1.927, 9.676, 18.954], [1.375, 5.023, 24.02], [3.347, 9.685, 16.366], [6.62, 2.429, 22.944], [8.307, 2.148, 18.701], [8.384, 6.456, 20.23], [8.373, 5.023, 24.022], [2.74, 7.15, 15.916], [6.647, 7.282, 20.824], [4.878, -0.239, 24.036], [1.379, 1.018, 22.456], [-0.418, 3.337, 18.793], [8.375, 8.8, 22.63], [1.378, -0.239, 24.033], [7.894, 7.304, 15.302], [1.504, 0.777, 20.365], [4.791, 6.516, 20.213], [7.239, -0.58, 16.895], [2.892, 3.379, 18.704], [8.277, 7.396, 18.376], [1.17, 1.73, 18.544], [8.385, -0.357, 13.916], [2.102, 0.212, 12.036], [-0.306, 1.909, 20.784], [2.664, 4.287, 16.794], [0.96, 1.429, 15.568], [7.557, 4.538, 17.076], [5.415, 0.478, 15.061], [6.748, 4.866, 12.183], [6.767, 6.537, 17.131], [9.758, 1.592, 14.227], [6.858, 4.233, 14.636], [0.044, 4.278, 17.239], [5.66, 0.75, 12.695], [6.74, 9.178, 14.98], [4.731, 1.226, 13.875], [4.961, 2.392, 18.851], [2.508, 2.939, 15.025], [5.355, 7.875, 16.244], [7.678, 4.307, 13.292]]}, "run_times": ["melt and quench of 2 cells with the learned potential PET-MAD, 64 runs (166 atoms): 4,031 to 7,036 s each on 4 vCPUs (AMD EPYC).", "r²SCAN relaxation, 126 runs (166 atoms): 109 to 1,159 s each on 16 vCPUs (AMD EPYC, Intel Xeon).", "HSE06 single point, 4 runs (166 atoms): 487 to 1,197 s each on 16 vCPUs (AMD EPYC, Intel Xeon)."]}